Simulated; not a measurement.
{"step": "SiC* → C* + Si*", "face": "Ru(10-15)", "about": "Part of a survey of atoms and small clusters of C, B, Si and P, some with N or O, which a precursor or co-reactant might leave in the thermal atomic layer deposition of Ru on itself. The slab was cut from the crystal at rev-vdW-DF2's lattice (a = 2.711, c = 4.276 Å), and is 7.2 Å thick, with its lowest 50% of atoms held. It has narrow (0001) terraces, between steps of both close-packed sorts. In rev-vdW-DF2's tests of this slab with Cl, CO and an adatom, a finer k-mesh than the energies' moved an energy of adsorption by up to 0.01 eV (0.6%), a wider cell (where the site was the same) by 0.01 eV (0.6%), and more held layers by 0.13 eV (7.0%), where the percentages are of those energies' mean size.", "method": "Plane-wave PAW DFT in our DFT code. rev-vdW-DF2 made the structures and vibrations, from starts that learned potentials proposed, and r²SCAN+rVV10, optB88-vdW and RPBE are single points on those structures. optB88-vdW is close kin to rev-vdW-DF2, so their agreement shows little, and RPBE has no dispersion, so it binds large fragments too weakly. A star marks what is adsorbed. Each fragment is alone in its cell on a clean face, where a film that grows is crowded and rough. Energies are electronic, with no zero-point energy unless they say so. The slab is Ru80, with its lowest 40 atoms held, in a cell of 1.35 nm² by 22.5 Å, with a dipole correction. Its k-mesh is 2×2 shifted for structures and 3×3 for energies, which are extrapolated from a Gaussian smearing of 0.2 eV. Each energy had a search for lower electronic states. rev-vdW-DF2's also tested for a magnet, and the other methods have spin only where it found one. Wavenumbers are with the slab held still, so by the reduced mass the stretch of a bond to one of its atoms is too low, by up to about half where that atom is much the lighter. Reactants and products are each at their lowest found, and apart, from runs that aren't among those timed here. Atoms count as bonded within 1.22 times the sum of their covalent radii plus 0.1 Å, and hollows of different stacking aren't told apart.", "search": "The learned potential PET-MAD began 18 scans and 40 guesses with the bonds half made, and refined the lowest, which it also tried at 24 other places. Another learned potential climbed from 32 copies of the lowest tops. DFT tried 3 of the lowest paths, and a lower one may exist. Moves between sites and conformers are taken to be faster than the step. One calculator jumped between all these structures, which is the likely cause of any warning on its trajectory's energy.", "known_errors": ["Against 15 barriers of small molecules on Ru, Rh, Ir and NiAl, derived from measurements (three are those of functionals that match molecular beams, one of them RPBE), the mean absolute error was 0.41 eV (46% of the mean size) in rev-vdW-DF2, 0.50 (55%) in r²SCAN+rVV10, 0.35 (39%) in optB88-vdW and 0.16 (18%) in RPBE. On average rev-vdW-DF2 put the 7 from the gas 0.56 eV (77%) too low, the 5 splittings on the surface 0.29 eV (31%) too low and the 3 recombinations 0.28 eV (22%) too high. In rev-vdW-DF2, 29 differences between them of over 0.2 eV (0.87 on average) were 58% off, and 86% had the right sign. So rev-vdW-DF2 missed our pass mark (0.2 eV and 25%, with differences under 50% off and 85% right in sign). RPBE met it. Trends between faces are barely tested. No measured case had a halogen, a precursor or a large ligand, or was on Mo or a silicide.", "No measured case had B, Si, P, a bare cluster or a C–C scission, and the error in an energy of formation grows with each atom.", "A random 162 steps were searched again on PET-MAD alone, about three times as hard and from another seed. In rev-vdW-DF2 its top was over 0.1 eV lower (about 14% of a typical barrier) in 24, and that much higher in 11. Only 10 of the lower ones were converged saddles that lead to the products, and those were at most 0.5 eV lower.", "As a test of the program alone, VASP made r²SCAN+rVV10 single points on the same structures for 1099 steps of smaller fragments without spin. Its barriers differed from our DFT code's by a mean 0.004 eV (0.6% of their mean size), and by at most 0.03."], "outcome": "The top is a saddle that was converged on DFT's forces, with a negative curvature along its mode. DFT relaxations from its two sides gave the structures before and after it. Those could stop at 0.05 eV/Å, so either may be a shelf and no true minimum.", "top_above_the_reactants_eV": {"rev-vdW-DF2": 0.13, "r²SCAN+rVV10": 0.14, "optB88-vdW": 0.13, "RPBE": 0.16, "range": "0.03 eV, 21% of their mean size (0.01 eV without RPBE)"}, "reaction_energy_eV": {"rev-vdW-DF2": -0.95, "r²SCAN+rVV10": -1.1, "optB88-vdW": -0.91, "RPBE": -0.97, "range": "0.19 eV, 19% of their mean size (0.19 eV without RPBE)", "signs": "agree"}, "rates": {"about": "By transition-state theory, at kT/h over the highest in free energy of the top and the two sides, with no tunnelling, diffusion or count of equivalent paths. Where two fragments meet, a constant is per site, and is to be multiplied by both coverages. The adsorbate's atoms vibrate harmonically on a rigid slab, with imaginary modes and those under 50 cm⁻¹ raised to that, which understates the entropy of what is loosely bound.", "°C": [200, 300, 400], "forward": {"rev-vdW-DF2_zero_point_change_to_the_top_eV": -0.01, "rev-vdW-DF2_prefactor_over_the_top_at_300_°C_per_s": "4.3e+12", "log10_rate_constant_per_s": {"rev-vdW-DF2": [11.3, 11.6, 11.7], "r²SCAN+rVV10": [11.2, 11.5, 11.7], "optB88-vdW": [11.3, 11.6, 11.8], "RPBE": [11.0, 11.3, 11.5], "range": [0.3, 0.3, 0.3], "range_without_RPBE": [0.1, 0.1, 0.1]}}, "backward": {"rev-vdW-DF2_zero_point_change_to_the_top_eV": -0.01, "rev-vdW-DF2_prefactor_over_the_top_at_300_°C_per_s": "4.4e+12", "log10_rate_constant_per_s": {"rev-vdW-DF2": [1.2, 3.2, 4.6], "r²SCAN+rVV10": [-0.5, 1.8, 3.4], "optB88-vdW": [1.6, 3.5, 4.9], "RPBE": [0.6, 2.7, 4.2], "range": [2.1, 1.7, 1.5], "range_without_RPBE": [2.1, 1.7, 1.5]}}}, "in_rev-vdW-DF2": {"apart": {"SiC*": "C to 4 Ru; Si to 5 Ru", "C*": "C to 5 Ru", "Si*": "Si to 5 Ru"}, "along_the_path": {"before": {"eV_against_the_top_on_the_structures_mesh": -0.13, "parting_C1–Si2_Å": 2.0, "bonded": "C to 4 Ru; Si to 5 Ru"}, "top": {"eV_against_the_top_on_the_structures_mesh": 0.0, "parting_C1–Si2_Å": 2.56, "bonded": "C to 4 Ru; Si to 4 Ru"}, "after": {"eV_against_the_top_on_the_structures_mesh": -0.42, "parting_C1–Si2_Å": 4.15, "bonded": "C to 4 Ru; Si to 5 Ru"}}, "at_the_top": {"bonds_to_the_slab_Å": {"C1–Ru(s)": [1.95, 1.96, 2.09, 2.21], "Si2–Ru(s)": [2.31, 2.32, 2.53, 2.81]}, "bader_charge_e": -0.14, "bader_charges_e": {"C1": -0.73, "Si2": 0.59}, "work_function_eV": {"clean": 4.87, "with_it": 4.96}, "d_band_centre_of_the_bonded_atoms_when_clean_eV": -1.54, "largest_move_of_a_slab_atom_Å": 0.17, "wavenumbers_cm-1": "83i 252 277 358 415 634", "structure_Å": "C1 0.00 0.00 -0.01; Si2 -0.42 2.44 0.63; Ru(s) 0.26 1.50 -1.62; Ru(s) 0.54 -1.26 -1.59; Ru(s) -1.80 -0.14 -0.78; Ru(s) 1.92 0.28 0.11; Ru(s) -0.06 4.15 -1.57; Ru(s) -2.19 2.60 -0.85; Ru(s) 1.76 3.03 0.09"}}, "run_times": ["a search for a fragment's poses with the learned potential PET-MAD (82 atoms): 148 s on 16 vCPUs (AMD EPYC).", "a search for a step's saddles with the learned potential PET-MAD (82 atoms): 439 s on 16 vCPUs (AMD EPYC).", "rev-vdW-DF2 search for a saddle and its ends in our DFT code, with the learned potential PET-MAD choosing the steps, 2 runs (82 atoms): 577 to 1,138 s each on 16 vCPUs (AMD EPYC, Intel Xeon).", "rev-vdW-DF2 relaxation of a slab in our DFT code (80 atoms): 45 s on 16 vCPUs (AMD EPYC).", "rev-vdW-DF2 single point on a slab in our DFT code, with a search for lower electronic states, 3 runs (80 to 82 atoms): 29 to 435 s each on 16 vCPUs (AMD EPYC).", "r²SCAN+rVV10 single point on a slab in our DFT code, with a search for lower electronic states, 2 runs (80 to 82 atoms): 156 to 178 s each on 16 vCPUs (AMD EPYC).", "optB88-vdW single point on a slab in our DFT code, with a search for lower electronic states, 2 runs (80 to 82 atoms): 54 to 200 s each on 16 vCPUs (AMD EPYC, Intel Xeon).", "RPBE single point on a slab in our DFT code, with a search for lower electronic states, 2 runs (80 to 82 atoms): 37 to 72 s each on 16 vCPUs (AMD EPYC, Intel Xeon).", "searches for saddles and their ends with a learned potential, and not DFT (82 atoms): 22 s on one shared H100.", "rev-vdW-DF2 force constants of an adsorbate by finite differences in our DFT code (82 atoms): 545 s on 16 vCPUs (Intel Xeon)."]}